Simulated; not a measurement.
{"material": "amorphous Hf₀.₇Zr₀.₃O₁.₄₅N₀.₃₆ on GaN", "family": "amorphous insulators on GaN and silicon carbide", "design": {"channel": "GaN", "host": "Hf", "guest": "Zr", "share": 0.3, "nitrogen": 0.2}, "what": "band alignment of amorphous Hf₀.₇Zr₀.₃O₁.₄₅N₀.₃₆ on GaN(0001)", "method": "The line-up is the mean of 10 stacks in r²SCAN, and the insulator's edges are the median of 6 vibrating cells in dielectric-dependent PBE0. All were quenched with the learned potential PET-MAD. The channel's edges are HSE06's, with spin–orbit coupling. The code is our DFT code, but for the channel's lattice and spin–orbit shift and the permittivity, which are VASP's. The interfaces are abrupt, with no interlayer. A stack has a gap if r²SCAN gives it over 0.3 eV at its one k-point. The others are averaged in, and the barriers are unsound if they are the majority. The optical permittivity is from r²SCAN in VASP.", "check_against_measurements": {"summary": "Barriers for holes were compared with 18 photoemission values from three groups, mostly of simple oxides on GaN. A change of insulator within one group's values was 0.63 eV off, against 1.03 eV for predicting no change, but among the metal oxides alone it was hardly better than predicting no change. Barriers for electrons failed the same check (1.6 eV off, no better than no change), and oxynitrides, the interface's own dipole and the other properties are unchecked.", "properties": {"barrier for holes": {"bar": "missed, with an error in a change of 0.63 eV, where 0.5 was allowed and predicting no change gives 1.03", "least_change_taken_as_resolved": "0.65 eV"}}, "failed": {"barrier for electrons": "an error in a change of 1.63 eV, against a bar of 0.50 and 1.60 for predicting no change"}}, "known_limit": "Against 12 measured cases on GaN and SiC, ten of this method's conduction edges were within about 0.8 eV, as often high as low. MgO's was about 3 eV too low, and that of an oxide of Al and Ti 1.5 eV too high. So a change in the barrier for electrons between insulators was no better than predicting none.", "caveats": ["By our own rule, a cell is partly crystallised if its cations' strongest Bragg peak is over half a perfect crystal's. Glassy ones have 0.15 to 0.4 of it, and some lie between.", "The hybrid's gaps of these glasses can miss those of real films by about 2 eV either way. Silica's is 9.9 eV against a measured 8.9 (Afanas'ev and Stesmans, 2000), and MgO's barriers on GaN are 2.3 eV for holes and 0.1 for electrons, against a measured 1.2 and 2.8 (Supardan and colleagues, 2019)."], "against_photoemission": "This very pair wasn't compared. In the check's HfO₂ on GaN, the barrier for holes is 0.31 eV above the median of 2 series of measurements (whose values span 1.3 eV). Nitrogen moves the valence edge, and this design may miss by another amount.", "percent_of_stacks_with_a_gap": 100.0, "channel_gap_ev": 3.154, "values": {"electron_barrier_ev": 1.01, "hole_barrier_ev": 0.3, "insulator_gap_ev": 4.464, "density_g_cm3": 8.252, "optical_permittivity": 5.001}, "standard_errors_of_sampling": {"electron_barrier_ev": 0.104, "hole_barrier_ev": 0.088, "insulator_gap_ev": 0.111, "density_g_cm3": 0.081, "optical_permittivity": 0.041}, "partly_crystallised_but_counted_with_the_rest": {"stacks": "0 of 10", "cells_of_the_glass": "2 of 6"}, "definitions": "The barrier for holes is the channel's valence edge less the insulator's, and that for electrons is the insulator's conduction edge less the channel's. By our own rule, the glass's valence edge passes over one filled level for every 20 anions, which in oxides usually puts it 0.2 to 0.7 eV under the highest, and with nitrogen can put it further. Its conduction edge passes over up to as many empty levels that are spread over fewer than ten atoms.", "run_times": ["r²SCAN and HSE06 on the channel's crystal in our DFT code (4 atoms): 11 s on 16 vCPUs (Intel Xeon).", "melt, quench and vibrations of the glass with PET-MAD, 6 runs (104 atoms): 1,671 to 1,793 s each on 4 vCPUs (AMD EPYC).", "r²SCAN relaxation of the glass in our DFT code, 6 runs (104 atoms): 135 to 798 s each on 16 vCPUs (AMD EPYC, Intel Xeon).", "levels of the glass in our DFT code, once with HSE06 and twice with dielectric-dependent PBE0, 6 runs (104 atoms): 417 to 1,026 s each on 16 vCPUs (AMD EPYC, Intel Xeon).", "melt and quench of the insulator on the channel with PET-MAD, 10 runs (289 atoms): 794 to 3,330 s each on 16 vCPUs (AMD EPYC, Intel Xeon).", "r²SCAN relaxation of the stack in our DFT code, 10 runs (379 atoms): 607 to 1,836 s each on 16 vCPUs (AMD EPYC, Intel Xeon)."]}